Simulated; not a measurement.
{"series": "On MgCl₂(10-14), one Mg atom takes one acnac after another", "what_changes": "their number", "about": "These values are gathered from the members' own records, and the series may have further members that aren't given here. A pair of members is compared in the methods that have both. The methods disagree on it if two put it in opposite orders, each by more than any stated margin, and it's otherwise too close to tell if one is within that margin. Signs are counted likewise. A percentage is null where the mean size is within the margin. Agreement between methods doesn't show that they're right.", "quantities": [{"quantity": "the energy to take up the last ligand from its acid, in eV", "methods_and_checks": ["A model of a step in thermal atomic layer etching. Materials and reagents are varied systematically, so this pair needn't be a known or workable etch. Each value is the energy of its equation's right side less the left, so a large positive one is a very unfavourable step. What isn't in square brackets is a gas. Each gas is the one written molecule, though some would condense or form dimers, as those of Al and Ga do strongly. Plane-wave PAW DFT, with no zero-point terms. Learned potentials proposed the structures, r²SCAN+rVV10 converged them, and any other method is a single point on those. RPBE has no dispersion term, so can put a state that dispersion binds, as it does a large adsorbed molecule, far too high. This sort missed our check against the temperatures at which chlorosilanes and TiCl₄ begin to etch fluoride powders, which tests only an order. Over 17 cases, the energy of an atom's whole removal from one flat face in r²SCAN+rVV10 put 28 of 38 like pairs (74%) in the measured order, where the mark was 75% and chance gives 50%. Those cases rest on seven slabs, and no other ligand or sort of surface was tested. With two or more ligands on the atom, one search alone can miss a far lower form. "], "members": [{"member": "1", "note": "[surface] + Hacnac → [Mg with 1 acnac] + HCl. acnac is 4-iminopent-2-en-2-olate.", "r²SCAN+rVV10": 0.09, "HSE06-D3(BJ)": 0.11, "rev-vdW-DF2": 0.1, "RPBE": 0.56, "ωB97M-V": -0.02}, {"member": "2", "note": "[Mg with 1 acnac] + Hacnac → [Mg with 2 acnac] + HCl. acnac is 4-iminopent-2-en-2-olate.", "r²SCAN+rVV10": 0.18, "HSE06-D3(BJ)": 0.24, "rev-vdW-DF2": 0.21, "RPBE": 1.01, "ωB97M-V": 0.07}], "agreement": {"margin": 0.03, "all methods but RPBE": {"on_each_member's_sign": {"agree": 1, "disagree": 0, "too_close_to_tell": 1}, "on_each_pair's_order": {"agree": 1, "disagree": 0}}, "all methods": {"on_each_member's_sign": {"agree": 1, "disagree": 0, "too_close_to_tell": 1}, "on_each_pair's_order": {"agree": 1, "disagree": 0}}, "HSE06-D3(BJ) against r²SCAN+rVV10": {"on_each_member's_sign": {"agree": 2, "disagree": 0}, "on_each_pair's_order": {"agree": 1, "disagree": 0}, "mean_difference": 0.04, "mean_absolute_difference_as_percent_of_the_mean_size": 29.6, "mean_absolute_difference_in_changes_between_members_as_percent_of_their_mean_size": 44.4}, "rev-vdW-DF2 against r²SCAN+rVV10": {"on_each_member's_sign": {"agree": 2, "disagree": 0}, "on_each_pair's_order": {"agree": 1, "disagree": 0}, "mean_difference": 0.02, "mean_absolute_difference_as_percent_of_the_mean_size": 14.8, "mean_absolute_difference_in_changes_between_members_as_percent_of_their_mean_size": 22.2}, "ωB97M-V against r²SCAN+rVV10": {"on_each_member's_sign": {"agree": 1, "disagree": 0, "too_close_to_tell": 1}, "on_each_pair's_order": {"agree": 1, "disagree": 0}, "mean_difference": -0.11, "mean_absolute_difference_as_percent_of_the_mean_size": 81.5, "mean_absolute_difference_in_changes_between_members_as_percent_of_their_mean_size": 0.0}, "RPBE against r²SCAN+rVV10": {"on_each_member's_sign": {"agree": 2, "disagree": 0}, "on_each_pair's_order": {"agree": 1, "disagree": 0}, "mean_difference": 0.65, "mean_absolute_difference_as_percent_of_the_mean_size": 481.5, "mean_absolute_difference_in_changes_between_members_as_percent_of_their_mean_size": 400.0}}}, {"quantity": "the energy for the atom to leave with its ligands, in eV", "methods_and_checks": ["A model of a step in thermal atomic layer etching. Materials and reagents are varied systematically, so this pair needn't be a known or workable etch. Each value is the energy of its equation's right side less the left, so a large positive one is a very unfavourable step. What isn't in square brackets is a gas. Each gas is the one written molecule, though some would condense or form dimers, as those of Al and Ga do strongly. Plane-wave PAW DFT, with no zero-point terms. Learned potentials proposed the structures, r²SCAN+rVV10 converged them, and any other method is a single point on those. RPBE has no dispersion term, so can put a state that dispersion binds, as it does a large adsorbed molecule, far too high. This sort missed our check against the temperatures at which chlorosilanes and TiCl₄ begin to etch fluoride powders, which tests only an order. Over 17 cases, the energy of an atom's whole removal from one flat face in r²SCAN+rVV10 put 28 of 38 like pairs (74%) in the measured order, where the mark was 75% and chance gives 50%. Those cases rest on seven slabs, and no other ligand or sort of surface was tested. With two or more ligands on the atom, one search alone can miss a far lower form. "], "members": [{"member": "1", "note": "[Mg with 1 acnac] → [vacancy] + MgCl(acnac).", "r²SCAN+rVV10": 2.83, "HSE06-D3(BJ)": 2.93, "rev-vdW-DF2": 2.55, "RPBE": 1.12, "ωB97M-V": 2.95}, {"member": "2", "note": "[Mg with 2 acnac] → [vacancy] + Mg(acnac)₂.", "r²SCAN+rVV10": 2.57, "HSE06-D3(BJ)": 2.64, "rev-vdW-DF2": 2.28, "RPBE": 0.17, "ωB97M-V": 2.8}], "agreement": {"margin": 0.03, "all methods but RPBE": {"on_each_member's_sign": {"agree": 2, "disagree": 0}, "on_each_pair's_order": {"agree": 1, "disagree": 0}}, "all methods": {"on_each_member's_sign": {"agree": 2, "disagree": 0}, "on_each_pair's_order": {"agree": 1, "disagree": 0}}, "HSE06-D3(BJ) against r²SCAN+rVV10": {"on_each_member's_sign": {"agree": 2, "disagree": 0}, "on_each_pair's_order": {"agree": 1, "disagree": 0}, "mean_difference": 0.085, "mean_absolute_difference_as_percent_of_the_mean_size": 3.1, "mean_absolute_difference_in_changes_between_members_as_percent_of_their_mean_size": 11.5}, "rev-vdW-DF2 against r²SCAN+rVV10": {"on_each_member's_sign": {"agree": 2, "disagree": 0}, "on_each_pair's_order": {"agree": 1, "disagree": 0}, "mean_difference": -0.285, "mean_absolute_difference_as_percent_of_the_mean_size": 10.6, "mean_absolute_difference_in_changes_between_members_as_percent_of_their_mean_size": 3.8}, "ωB97M-V against r²SCAN+rVV10": {"on_each_member's_sign": {"agree": 2, "disagree": 0}, "on_each_pair's_order": {"agree": 1, "disagree": 0}, "mean_difference": 0.175, "mean_absolute_difference_as_percent_of_the_mean_size": 6.5, "mean_absolute_difference_in_changes_between_members_as_percent_of_their_mean_size": 42.3}, "RPBE against r²SCAN+rVV10": {"on_each_member's_sign": {"agree": 2, "disagree": 0}, "on_each_pair's_order": {"agree": 1, "disagree": 0}, "mean_difference": -2.05, "mean_absolute_difference_as_percent_of_the_mean_size": 76.1, "mean_absolute_difference_in_changes_between_members_as_percent_of_their_mean_size": 265.4}}}, {"quantity": "the energy of the whole removal from this site, in eV", "methods_and_checks": ["A model of a step in thermal atomic layer etching. Materials and reagents are varied systematically, so this pair needn't be a known or workable etch. Each value is the energy of its equation's right side less the left, so a large positive one is a very unfavourable step. What isn't in square brackets is a gas. Each gas is the one written molecule, though some would condense or form dimers, as those of Al and Ga do strongly. Plane-wave PAW DFT, with no zero-point terms. Learned potentials proposed the structures, r²SCAN+rVV10 converged them, and any other method is a single point on those. RPBE has no dispersion term, so can put a state that dispersion binds, as it does a large adsorbed molecule, far too high. This sort missed our check against the temperatures at which chlorosilanes and TiCl₄ begin to etch fluoride powders, which tests only an order. Over 17 cases, the energy of an atom's whole removal from one flat face in r²SCAN+rVV10 put 28 of 38 like pairs (74%) in the measured order, where the mark was 75% and chance gives 50%. Those cases rest on seven slabs, and no other ligand or sort of surface was tested. With two or more ligands on the atom, one search alone can miss a far lower form. "], "members": [{"member": "1", "note": "[surface] + Hacnac → [vacancy] + MgCl(acnac) + HCl.", "r²SCAN+rVV10": 2.92, "HSE06-D3(BJ)": 3.04, "rev-vdW-DF2": 2.65, "RPBE": 1.68, "ωB97M-V": 2.93}, {"member": "2", "note": "[surface] + 2 Hacnac → [vacancy] + Mg(acnac)₂ + 2 HCl.", "r²SCAN+rVV10": 2.84, "HSE06-D3(BJ)": 2.99, "rev-vdW-DF2": 2.6, "RPBE": 1.74, "ωB97M-V": 2.85}], "agreement": {"margin": 0.03, "all methods but RPBE": {"on_each_member's_sign": {"agree": 2, "disagree": 0}, "on_each_pair's_order": {"agree": 1, "disagree": 0}}, "all methods": {"on_each_member's_sign": {"agree": 2, "disagree": 0}, "on_each_pair's_order": {"agree": 0, "disagree": 1}}, "HSE06-D3(BJ) against r²SCAN+rVV10": {"on_each_member's_sign": {"agree": 2, "disagree": 0}, "on_each_pair's_order": {"agree": 1, "disagree": 0}, "mean_difference": 0.135, "mean_absolute_difference_as_percent_of_the_mean_size": 4.7, "mean_absolute_difference_in_changes_between_members_as_percent_of_their_mean_size": 37.5}, "rev-vdW-DF2 against r²SCAN+rVV10": {"on_each_member's_sign": {"agree": 2, "disagree": 0}, "on_each_pair's_order": {"agree": 1, "disagree": 0}, "mean_difference": -0.255, "mean_absolute_difference_as_percent_of_the_mean_size": 8.9, "mean_absolute_difference_in_changes_between_members_as_percent_of_their_mean_size": 37.5}, "ωB97M-V against r²SCAN+rVV10": {"on_each_member's_sign": {"agree": 2, "disagree": 0}, "on_each_pair's_order": {"agree": 1, "disagree": 0}, "mean_difference": 0.01, "mean_absolute_difference_as_percent_of_the_mean_size": 0.3, "mean_absolute_difference_in_changes_between_members_as_percent_of_their_mean_size": 0.0}, "RPBE against r²SCAN+rVV10": {"on_each_member's_sign": {"agree": 2, "disagree": 0}, "on_each_pair's_order": {"agree": 0, "disagree": 1}, "mean_difference": -1.17, "mean_absolute_difference_as_percent_of_the_mean_size": 40.6, "mean_absolute_difference_in_changes_between_members_as_percent_of_their_mean_size": 175.0}}}, {"quantity": "the energy of the whole removal from the bulk crystal, in eV", "methods_and_checks": ["A model of a step in thermal atomic layer etching. Materials and reagents are varied systematically, so this pair needn't be a known or workable etch. Each value is the energy of its equation's right side less the left, so a large positive one is a very unfavourable step. What isn't in square brackets is a gas. Each gas is the one written molecule, though some would condense or form dimers, as those of Al and Ga do strongly. Plane-wave PAW DFT, with no zero-point terms. Learned potentials proposed the structures, r²SCAN+rVV10 converged them, and any other method is a single point on those. RPBE has no dispersion term, so can put a state that dispersion binds, as it does a large adsorbed molecule, far too high. This sort missed our check against the temperatures at which chlorosilanes and TiCl₄ begin to etch fluoride powders, which tests only an order. Over 17 cases, the energy of an atom's whole removal from one flat face in r²SCAN+rVV10 put 28 of 38 like pairs (74%) in the measured order, where the mark was 75% and chance gives 50%. Those cases rest on seven slabs, and no other ligand or sort of surface was tested. With two or more ligands on the atom, one search alone can miss a far lower form. "], "members": [{"member": "1", "note": "[Mg's share of the crystal] + Hacnac → MgCl(acnac) + HCl.", "r²SCAN+rVV10": 2.24, "HSE06-D3(BJ)": 2.34, "rev-vdW-DF2": 2.0, "RPBE": 1.22, "ωB97M-V": 2.24}, {"member": "2", "note": "[Mg's share of the crystal] + 2 Hacnac → Mg(acnac)₂ + 2 HCl.", "r²SCAN+rVV10": 2.16, "HSE06-D3(BJ)": 2.3, "rev-vdW-DF2": 1.94, "RPBE": 1.28, "ωB97M-V": 2.16}], "agreement": {"margin": 0.03, "all methods but RPBE": {"on_each_member's_sign": {"agree": 2, "disagree": 0}, "on_each_pair's_order": {"agree": 1, "disagree": 0}}, "all methods": {"on_each_member's_sign": {"agree": 2, "disagree": 0}, "on_each_pair's_order": {"agree": 0, "disagree": 1}}, "HSE06-D3(BJ) against r²SCAN+rVV10": {"on_each_member's_sign": {"agree": 2, "disagree": 0}, "on_each_pair's_order": {"agree": 1, "disagree": 0}, "mean_difference": 0.12, "mean_absolute_difference_as_percent_of_the_mean_size": 5.5, "mean_absolute_difference_in_changes_between_members_as_percent_of_their_mean_size": 50.0}, "rev-vdW-DF2 against r²SCAN+rVV10": {"on_each_member's_sign": {"agree": 2, "disagree": 0}, "on_each_pair's_order": {"agree": 1, "disagree": 0}, "mean_difference": -0.23, "mean_absolute_difference_as_percent_of_the_mean_size": 10.5, "mean_absolute_difference_in_changes_between_members_as_percent_of_their_mean_size": 25.0}, "ωB97M-V against r²SCAN+rVV10": {"on_each_member's_sign": {"agree": 2, "disagree": 0}, "on_each_pair's_order": {"agree": 1, "disagree": 0}, "mean_difference": 0.0, "mean_absolute_difference_as_percent_of_the_mean_size": 0.0, "mean_absolute_difference_in_changes_between_members_as_percent_of_their_mean_size": 0.0}, "RPBE against r²SCAN+rVV10": {"on_each_member's_sign": {"agree": 2, "disagree": 0}, "on_each_pair's_order": {"agree": 0, "disagree": 1}, "mean_difference": -0.95, "mean_absolute_difference_as_percent_of_the_mean_size": 43.2, "mean_absolute_difference_in_changes_between_members_as_percent_of_their_mean_size": 175.0}}}]}